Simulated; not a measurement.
{"formula": "C4H6Ag2F6O7S2", "space_group": "P-1", "property": "spin–orbit splittings at the band edges", "method": {"name": "r²SCAN with spin–orbit coupling", "program": "dft", "known_error": "In our tests on 11 semiconductors with no atom heavier than tellurium, r²SCAN's split-off energies were typically 5% under the measured ones (in Carrier and Wei, arXiv:cond-mat/0403409), while its gaps are usually too narrow, and its spin splittings have had only one test against measurement (Sakano et al., arXiv:1205.3005)."}, "notes": ["The bands, and so the gap, were made self-consistent with spin–orbit coupling, with no atom moved.", "The crystal has an inversion, which with time reversal keeps every level twofold, so no band's spins are split.", "Coordinates of k are in the reciprocal axes of the conventional cell.", "The remaining notes are on the crystal's structure and ground state.", "r²SCAN+rVV10 puts Cu's and Ag's filled d levels too high, so such a compound's gap is typically 0.8 to 1.5 eV too narrow, and can close."], "structure": {"cell": {"a": 5.207, "b": 11.081, "c": 11.832, "alpha": 116.95, "beta": 91.65, "gamma": 97.73}, "sites": [["Ag", "2i", 0.0353, 0.1485, 0.029], ["Ag", "2i", 0.3651, 0.6903, 0.9964], ["H", "2i", -0.0089, 0.4448, 0.3395], ["H", "2i", 0.111, 0.2949, 0.3208], ["H", "2i", 0.2048, 0.4324, 0.1331], ["H", "2i", 0.2257, 0.4543, 0.4555], ["H", "2i", 0.4344, 0.5452, 0.3163], ["H", "2i", 0.4483, 0.6062, 0.7054], ["C", "2i", 0.0415, 0.2439, 0.6564], ["C", "2i", 0.1632, 0.4049, 0.3535], ["C", "2i", 0.3799, 0.4352, 0.2836], ["C", "2i", 0.4032, 0.8865, 0.6537], ["O", "2i", -0.0036, 0.7329, 0.1155], ["O", "2i", 0.0591, 0.4774, 0.86], ["O", "2i", 0.241, 0.0477, 0.1572], ["O", "2i", 0.3046, 0.371, 0.1471], ["O", "2i", 0.3267, 0.8357, 0.8464], ["O", "2i", 0.3869, 0.0757, 0.887], ["O", "2i", 0.4254, 0.3558, 0.8411], ["S", "2i", 0.1445, 0.3464, 0.8288], ["S", "2i", 0.4771, 0.9435, 0.8257], ["F", "2i", 0.1199, 0.1231, 0.6115], ["F", "2i", 0.1443, 0.3106, 0.5941], ["F", "2i", 0.1523, 0.8881, 0.6305], ["F", "2i", 0.2174, 0.7749, 0.3636], ["F", "2i", 0.4518, 0.0312, 0.3819], ["F", "2i", 0.4502, 0.7585, 0.5862]], "relaxed_in": "r²SCAN+rVV10", "starting_structure": "a measured one from the Crystallography Open Database"}, "values": {"r²SCAN_gap_without_the_coupling_eV": 3.38, "r²SCAN_gap_with_the_coupling_eV": 3.35, "valence_top_at": "near k = (0.38, 0.33, −0.5)", "conduction_bottom_at": "zone-boundary point k = (0, 0, 0.5)", "valence_spin_splitting_meV": 0, "valence_spin_splitting_coefficient_α_eV_Å": 0, "conduction_spin_splitting_meV": 0, "conduction_spin_splitting_coefficient_α_eV_Å": 0}, "ground_state": {"method": "r²SCAN+rVV10", "program": "dft", "energy_above_hull_meV_per_atom": 255, "magnetic_order": "none"}, "notes_on_the_results": {"notes": ["Without the coupling, neither edge is a threefold level that lies clear of the other bands, so no split-off energy is given.", "The remaining notes are on the crystal's structure and ground state.", "Its volume ends 6% smaller than in the measured structure from which it began. The calculation leaves out thermal and zero-point expansion."]}, "run_times": {"this_property": ["r²SCAN single point, 2 runs (54 atoms): 11 s (16 k-points) and 26 s (72 k-points) on 16 vCPUs (AMD EPYC).", "r²SCAN single point with band energies, 2 runs (54 atoms, 16 k-points): 25 s (bands at 44 k-points) and 40 s (bands at 82 k-points) on 16 vCPUs (AMD EPYC).", "r²SCAN+SOC single point with band energies (54 atoms, 16 k-points, with a search for the band edges over many further k-points): 41 s on 16 vCPUs (AMD EPYC).", "Together these used 38 vCPU-minutes."]}}